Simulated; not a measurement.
{"formula": "Li2CdNpF8", "space_group": "I-4", "property": "band gap", "method": {"name": "HSE06, without phonons or spin–orbit coupling", "program": "dft", "known_error": "We have no test on such magnets, and in our tests on four magnetic dioxides of actinides HSE06 missed the measured gap by 0.3 eV on average."}, "notes": ["The least direct gap is taken within one spin.", "Spin–orbit coupling, which is left out, splits a partly filled f shell, and may change this gap markedly.", "Coordinates of k are in the reciprocal axes of the conventional cell.", "The remaining notes are on the crystal's structure and ground state.", "A partly filled 5f shell has several states in r²SCAN, and a calculation can end in one that is up to 0.1 eV per atom above the lowest, with another gap and another ranking of the magnetic orders.", "The ground state's moments on neptunium are the spins alone, without the orbital moments that spin–orbit coupling brings. The real moments on neptunium, and their order, may be quite different, or they may vanish.", "r²SCAN puts the filled 5f levels of neptunium too high and the empty ones too low, so the real gap may be much wider than r²SCAN's, as it was by 1.5 to 2 eV in our tests of three dioxides.", "r²SCAN can choose the wrong magnetic order, or give one to a crystal that really has none."], "caution": "Some of these results are doubtful; see the notes after them.", "values": {"band_gap_eV": 3.94, "gap_type": "indirect, but nearly direct", "valence_top_at": "Γ", "conduction_bottom_at": "zone-boundary point k = (0.5, 0.5, 0)", "least_direct_gap_eV": 3.97, "least_direct_gap_at": "zone-boundary point k = (0.5, 0, 0.5)", "band_gap_with_spin_orbit_eV": null}, "structure": {"cell": {"a": 5.183, "c": 10.904}, "sites": [["Li", "2a", 0, 0, 0], ["Li", "2c", 0, 0.5, 0.25], ["Cd", "2b", 0, 0, 0.5], ["Np", "2d", 0, 0.5, 0.75], ["F", "8g", 0.1656, 0.2696, 0.9112], ["F", "8g", 0.1715, 0.7737, 0.3331]], "relaxed_in": "r²SCAN", "starting_structure": "a calculated one from the Alexandria database"}, "ground_state": {"method": "r²SCAN", "program": "dft", "energy_above_hull_meV_per_atom": 8, "band_gap_eV": 1.61, "band_gap_with_spin_orbit_eV": 1.4, "magnetic_order": "ferromagnetic", "kind_of_order_is_decided_in_this_method": false}, "notes_on_the_results": {"notes": ["Both edges belong to the majority spin.", "HSE06's state is the lower of two that were found with the d or f orbitals filled differently, by 83 meV per atom.", "HSE06 with spin–orbit coupling isn't set up here for magnets. The change that the coupling makes in r²SCAN would leave a gap of 3.73 eV, but what it does to this partly filled shell there needn't hold in HSE06.", "The remaining notes are on the crystal's structure and ground state.", "The magnetic order is undecided, since the lowest states are too close to rank with confidence."]}, "run_times": {"this_property": ["HSE06 single point with band energies, 2 runs (12 atoms, 4×4×4 k-mesh, bands at 1 k-point, spin-polarised): 61 s to 2.0 min each on 16 vCPUs.", "PBEsol+U single point, 2 runs (12 atoms, 16 k-points, spin-polarised): 9 s each on 4 vCPUs (Intel Xeon).", "PBEsol+U search for the lowest filling of the orbitals (12 atoms, 16 k-points, spin-polarised, light settings): 2.4 min on 4 vCPUs (Intel Xeon).", "Together these used 60 vCPU-minutes."]}}